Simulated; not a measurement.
{"formula": "BaLa2MnS5", "space_group": "I4/mcm", "property": "Raman spectrum", "method": {"name": "harmonic modes at Γ, from force constants by displacements in r²SCAN, and Raman tensors by perturbation theory in PBEsol, with Placzek's formula for a powder's areas at 532 nm and 300 K, off resonance", "program": "The DFT code, with our own scripts for the modes, their symmetries and their areas", "known_error": "In our tests on 11 magnets with a gap, ten of them with a U, half of 62 measured Raman lines were met within 1.2%, and nine in ten within 3.8%."}, "notes": ["Strongest means of largest area. Widths aren't calculated, and a narrow line may stand taller.", "At third order the DFT code takes a magnet only in a GGA without a U, whose gap is usually far too narrow, and the response may then be several times too large. So the lines' areas, the permittivity and any longitudinal frequency are unsettled, and nothing that rests on them counts as a value.", "Only a few kinds of bond are examined in naming a mode's motion, so it may also stretch others.", "Scattering by magnons is left out.", "The remaining notes are on the crystal's structure and ground state.", "r²SCAN can choose the wrong magnetic order, or give one to a crystal that really has none."], "caution": "Some of these results are doubtful; see the notes after them.", "structure": {"cell": {"a": 8.023, "c": 13.817}, "sites": [["Ba", "4a", 0, 0, 0.25], ["La", "8h", 0.1627, 0.6627, 0], ["Mn", "4b", 0, 0.5, 0.25], ["S", "4c", 0, 0, 0], ["S", "16l", 0.1514, 0.6514, 0.3646]], "relaxed_in": "r²SCAN", "starting_structure": "a measured one from the Crystallography Open Database"}, "values": {"lines_allowed_by_symmetry": 15, "strongest_line_cm-1": null, "strongest_line_percent_of_area": null, "strongest_line_efficiency_1e-9_per_cm_per_sr": null, "total_efficiency_1e-9_per_cm_per_sr": null, "lines": [{"frequency_cm-1": 64, "symmetry": "Eg", "area_percent_of_strongest": null, "kinetic_energy_and_motion": "Ba 70%, La 29%"}, {"frequency_cm-1": 72, "symmetry": "B1g", "area_percent_of_strongest": null, "kinetic_energy_and_motion": "La 99%"}, {"frequency_cm-1": 73, "symmetry": "Eg", "area_percent_of_strongest": null, "kinetic_energy_and_motion": "La 43%, Ba 25%, Mn 24%"}, {"frequency_cm-1": 119, "symmetry": "Eg", "area_percent_of_strongest": null, "kinetic_energy_and_motion": "S 75%, Mn 15%; turns MnS₄ groups"}, {"frequency_cm-1": 124, "symmetry": "A1g", "area_percent_of_strongest": null, "kinetic_energy_and_motion": "La 99%"}, {"frequency_cm-1": 127, "symmetry": "B2g", "area_percent_of_strongest": null, "kinetic_energy_and_motion": "La 50%, Mn 32%, S 18%"}, {"frequency_cm-1": 146, "symmetry": "B1g", "area_percent_of_strongest": null, "kinetic_energy_and_motion": "S 99%; bends MnS₄ groups"}, {"frequency_cm-1": 147, "symmetry": "Eg", "area_percent_of_strongest": null, "kinetic_energy_and_motion": "S 73%, Mn 15%; shifts MnS₄ groups"}, {"frequency_cm-1": 175, "symmetry": "Eg", "area_percent_of_strongest": null, "kinetic_energy_and_motion": "S 63%, Mn 26%; bends MnS₄ groups"}, {"frequency_cm-1": 189, "symmetry": "B2g", "area_percent_of_strongest": null, "kinetic_energy_and_motion": "S 58%, La 32%; shifts MnS₄ groups"}, {"frequency_cm-1": 207, "symmetry": "A1g", "area_percent_of_strongest": null, "kinetic_energy_and_motion": "S 100%; bends MnS₄ groups"}, {"frequency_cm-1": 213, "symmetry": "B2g", "area_percent_of_strongest": null, "kinetic_energy_and_motion": "S 47%, Mn 35%, La 18%; bends MnS₄ groups"}, {"frequency_cm-1": 331, "symmetry": "Eg", "area_percent_of_strongest": null, "kinetic_energy_and_motion": "S 80%, Mn 19%; stretches Mn–S antisymmetrically"}, {"frequency_cm-1": 361, "symmetry": "A1g", "area_percent_of_strongest": null, "kinetic_energy_and_motion": "S 99%; stretches Mn–S symmetrically"}, {"frequency_cm-1": 375, "symmetry": "B2g", "area_percent_of_strongest": null, "kinetic_energy_and_motion": "S 78%, Mn 22%; stretches Mn–S antisymmetrically"}], "optical_modes_by_where_symmetry_allows_them": {"Raman": "3A1g + 2B1g + 4B2g + 6Eg", "infrared": "5A2u + 8Eu", "neither Raman nor infrared": "2A1u + 3A2g + 3B1u + B2u"}, "mean_electronic_permittivity_in_PBEsol": null}, "ground_state": {"method": "r²SCAN", "program": "dft", "energy_above_hull_meV_per_atom": 0, "magnetic_order": "antiferromagnetic"}, "notes_on_the_results": {"notes": ["By the unsettled areas, the line of largest area, at 361 cm⁻¹ and of symmetry A1g, has an efficiency of 2261 × 10⁻⁹ per cm and steradian, and 63% of the area of all the lines. Together, they have 3585 × 10⁻⁹ per cm and steradian.", "In the vibration at 361 cm⁻¹, with the largest move of an atom taken as 0.1 Å, the first-order changes of length include +0.10 Å for Mn–S (2.34 Å long) and −0.11 to 0.00 Å for La–S (2.82 to 3.14 Å long, and changing most at 2.82).", "For the three strongest lines by the unsettled areas, the sites with at least 15% of the kinetic energy are: S2 (99%) in the A1g line at 361 cm⁻¹; S2 (99%) in the B1g line at 146 cm⁻¹; S2 (75%) and Mn (15%) in the Eg line at 119 cm⁻¹. An element's sites are numbered in the structure's order.", "With a least direct gap of only 1.28 eV in PBEsol, the Raman strengths are rough, and in our test a gap of 1.2 eV gave ZnO the wrong strongest line. They grow fast as a gap narrows, so any error in the gap shows in them, and a laser of 2.33 eV that is near the real gap, or above it, gives other strengths, by resonance.", "A separate calculation of its harmonic spectrum, by frozen waves, found no imaginary mode at its own wavevectors.", "The remaining notes are on the crystal's structure and ground state.", "Without a U, the gap in r²SCAN of a compound with moments on an open d shell can be several times too narrow."]}, "run_times": {"this_property": ["r²SCAN finite-difference Γ-point phonons with their ground state (18 atoms, 32 k-points, spin-polarised): 3.9 min on 16 vCPUs (AMD EPYC).", "PBEsol single point, 3 runs (18 atoms, spin-polarised): from 10 s (3×3×3 k-mesh) to 26 s (5×5×5 k-mesh) on 4 vCPUs (AMD EPYC), summing to 52 s.", "PBEsol DFPT Raman tensors and χ⁽²⁾ with their ground state (18 atoms, 3×3×3 k-mesh, 6×6×6 k-mesh for the field's response in a reduced basis, spin-polarised): 33 min on 16 vCPUs (AMD EPYC).", "PBEsol single point with band energies, 3 runs (18 atoms, 5×5×5 k-mesh, spin-polarised): from 16 s (bands at 17 k-points) to 31 s (bands at 37 k-points) on 16 vCPUs (AMD EPYC), summing to 63 s.", "Together these used 10 vCPU-hours."]}}